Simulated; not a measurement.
{"formula": "Tc", "space_group": "P6_3/mmc", "property": "sound speeds, the Debye temperature, and rough estimates of the thermal conductivity", "method": {"name": "Christoffel's equation for sound, starting from the crystal as relaxed in rev-vdW-DF2", "program": "VASP 6.6.1", "run_in": "rev-vdW-DF2", "by_quantity": ["Debye temperature, longitudinal speed of sound, transverse speed of sound: rev-vdW-DF2, from the elastic constants"], "in_general": "The elastic constants, from strained cells in the ground state's own method, give the speeds and the Debye temperature. Cahill's model gives the conductivity of a glass, and Slack's formula a rough one for the crystal, with no scattering calculated and the anharmonicity guessed from Poisson's ratio. In our test on 51 measured crystals, with r²SCAN's elastic constants, Slack's was typically off by a factor of 2.6, either way. The ground state's own program gives the stresses. Our own scripts fit the elastic constants to them, and apply the published formulas."}, "values": {"longitudinal_sound_speed_of_a_polycrystal_in_km/s": 6.63, "shear_sound_speed_of_a_polycrystal_in_km/s": 3.54, "Debye_mean_of_the_sound_speeds_in_km/s": 3.95, "highest_sound_speed_in_any_direction_in_km/s": 7.05, "lowest_sound_speed_in_any_direction_in_km/s": 3.39, "acoustic_impedance_of_a_polycrystal_in_MRayl": 75.6, "Debye_temperature_from_the_elastic_constants_in_K": 485, "least_lattice_thermal_conductivity_at_300_K_by_Cahill's_model_in_W/(m_K)": 1.09, "lattice_thermal_conductivity_at_300_K_by_Slack's_formula_in_W/(m_K)": null}, "structure": {"cell": {"a": 2.74, "c": 4.384}, "sites": [["Tc", "2c", "1/3", "2/3", 0.25]], "relaxed_in": "rev-vdW-DF2", "starting_structure": "a measured one from the Crystallography Open Database"}, "notes_on_the_results": {"notes": ["Sound, from the elastic constants by VASP's rev-vdW-DF2: in a polycrystal 6.63 km/s lengthwise and 3.54 in shear, from a bulk modulus of 311 GPa, a shear modulus of 143 GPa and a density of 11.40 g/cm³. Its acoustic impedance is 75.6 MRayl.", "The three waves' speeds in km/s are 6.66, 3.44 and 3.39 along a; 7.05, 3.39 and 3.39 along c. Over all directions they range from 3.39 to 7.05.", "Debye temperature: 485 K, from a mean speed of 3.95 km/s, which is over the single crystal's directions and weights the slowest waves most.", "Cahill's model gives 1.09 W/(m K) at 300 K for the conductivity that its lattice would have as a glass, which is roughly the least that it could have.", "In rev-vdW-DF2 it is a metal, whose electrons carry and scatter heat, so Slack's estimate is left out."]}, "run_times": {"this_calculation": ["The learned potential PET-OMat, finite-difference Hessian to precondition DFT's relaxation, 4 runs (2 atoms): 1 to 10 s each on 4 vCPUs (AMD EPYC), summing to 21 s.", "VASP, rev-vdW-DF2 relaxation in a fixed cell for the elastic constants, 4 runs (2 atoms, 17,100 k-points): from 43 s (1 step) to 22 min (9 steps) on 16 vCPUs (AMD EPYC), summing to 40 min.", "Together these used 11 vCPU-hours."]}}